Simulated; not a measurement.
{"formula": "Ni4CoPdSe8", "space_group": "F-43m", "property": "relaxed structure and formation energy", "method": {"name": "r²SCAN", "program": "dft", "known_error": "On magnetic metals in our tests, it missed measured formation enthalpies by 0.08 eV per atom and volumes by 2% on average. Its competing phases and elements may have used any of our builds. Put on one zero, their energies agreed within 0.13 meV per atom in nine of ten, but about one magnetic run in fifty ended in another state."}, "notes": ["A learned potential took the relaxation's first steps, and DFT finished it. No distortion of lower symmetry was looked for, except any that an order of spins or orbitals brings, so the crystal may be unstable against one.", "The hull is built from a list of measured and predicted phases of these elements, in the same method. Most of those were relaxed by a learned potential and then loosely by DFT, which in a few left the potential's cell as it was.", "In our tests the cohesive energies of 22 transition metals missed by 0.4 eV per atom on average, and a compound carries its elements' errors in proportion.", "The states at the Fermi level are averaged over about 0.1 eV.", "A label such as Se1 counts that element's sites, in the structure's order.", "Our list of phases has no other structure of this formula, so none was compared.", "Without a U, r²SCAN can turn an insulating sulfide or selenide with moments into a metal, as r²SCAN did GaV₄S₈ in our tests, though most such metals had no gap in HSE06 either.", "r²SCAN can give a metal moments that are too large, or that the real one lacks, and can choose the wrong order."], "structure": {"cell": {"a": 10.108}, "sites": [["Ni", "16e", 0.6247, 0.6247, 0.6247], ["Co", "4a", 0, 0, 0], ["Pd", "4c", 0.25, 0.25, 0.25], ["Se", "16e", 0.3885, 0.3885, 0.3885], ["Se", "16e", 0.8662, 0.8662, 0.8662]], "relaxed_in": "r²SCAN", "before_relaxation": {"source": "a calculated one, made by putting other elements into a structure from the Materials Project or the Crystallography Open Database and relaxing it with the learned potential PET-OMat", "space_group": "F-43m", "cell": {"a": 10.092}, "sites": [["Ni", "16e", 0.6253, 0.6253, 0.6253], ["Co", "4a", 0, 0, 0], ["Pd", "4c", 0.25, 0.25, 0.25], ["Se", "16e", 0.3891, 0.3891, 0.3891], ["Se", "16e", 0.8678, 0.8678, 0.8678]]}}, "values": {"formation_energy_eV_per_atom": -0.347, "energy_above_hull_meV_per_atom": 24, "cohesive_energy_eV_per_atom": 3.75, "band_gap_eV": 0.0, "states_at_fermi_level_per_eV_per_atom": 0.37, "unenhanced_sommerfeld_coefficient_mJ_per_K2_per_mol_of_atoms": 0.86, "density_g_per_cm3": 6.64, "volume_Å3_per_atom": 18.44, "magnetic_order": "ferrimagnetic", "kind_of_order_is_decided_in_this_method": true, "net_moment_μB_per_formula_unit": 0.27, "dimensions_of_bonding": 3, "is_polar": false, "nearest_neighbours_Å": {"Co–Se": 2.34, "Ni–Se": 2.39, "Pd–Se": 2.43}, "neighbours": {"Ni": "6 Se (3 at 2.39 and 3 at 2.45 Å) [NiSe₆ octahedron, angles 83 to 95°]", "Co": "4 Se at 2.34 Å [CoSe₄ tetrahedron]", "Pd": "4 Se at 2.43 Å [PdSe₄ tetrahedron]", "Se1": "3 Ni at 2.39 Å and 1 Pd at 2.43 Å", "Se2": "1 Co at 2.34 Å and 3 Ni at 2.45 Å"}, "shortest_distances_of_other_pairs_Å": {"Ni–Ni": 3.56}, "lowest_mixture_of_other_formulas": [{"formula": "Ni5CoSe8", "space_group": "R-3m", "share_of_atoms": 0.667, "formation_energy_eV_per_atom": -0.372, "structure_is_from": "our own calculations"}, {"formula": "Ni2CoSe4", "space_group": "Imma", "share_of_atoms": 0.167, "formation_energy_eV_per_atom": -0.376, "structure_is_by_analogy": true}, {"formula": "PdSe", "space_group": "P4_2/m", "share_of_atoms": 0.095, "formation_energy_eV_per_atom": -0.389, "structure_is_from": "the Materials Project"}, {"formula": "PdSe2", "space_group": "Pbca", "share_of_atoms": 0.071, "formation_energy_eV_per_atom": -0.325, "structure_is_from": "the Materials Project"}], "energy_above_that_mixture_meV_per_atom": 24}, "notes_on_the_results": {"notes": ["Through its 6 Se, Ni shares edges with 6 Ni, and corners with 3 Co and 3 Pd. Through its 4 Se, Co shares corners with 12 Ni. Through its 4 Se, Pd shares corners with 12 Ni.", "The formation energy is relative to ferromagnetic fcc Ni, ferromagnetic fcc Co (lower in r²SCAN than its usual form), fcc Pd (ferromagnetic in r²SCAN, unlike the real metal; the moments lower that metal by about 10 meV per Pd atom) and trigonal Se."]}, "run_times": {"relaxation_and_ground_state": ["The learned potential PET-OMat, first guess at the structure, which DFT may not use (14 atoms): 7 s on 4 vCPUs (Intel Xeon).", "r²SCAN single point, 6 runs (spin-polarised): from 63 s (14 atoms, 4×4×4 k-mesh, light settings) to 6.0 min (28 atoms, 108 k-points, light settings) on 4 vCPUs, summing to 20 min.", "r²SCAN single point, 5 runs (spin-polarised, light settings): from 2.2 min (14 atoms, 4×4×4 k-mesh) to 12 min (28 atoms, 108 k-points) on 16 vCPUs (AMD EPYC), summing to 25 min.", "r²SCAN relaxation (14 atoms, 6×6×6 k-mesh, spin-polarised, 5 steps): 45 s on 4 vCPUs (Intel Xeon 6975P-C).", "r²SCAN relaxation (28 atoms, 108 k-points, spin-polarised, 4 steps): 60 s on 16 vCPUs (AMD EPYC).", "r²SCAN single point, 11 runs: from 11 s (14 atoms, 4×4×4 k-mesh, spin-polarised, light settings) to 1.8 min (28 atoms, 108 k-points, spin-polarised, light settings) on 4 vCPUs, summing to 7.3 min.", "r²SCAN single point (14 atoms, 8×8×8 k-mesh, spin-polarised): 33 s on 16 vCPUs (AMD EPYC).", "r²SCAN single point (28 atoms, 256 k-points, spin-polarised): 5 s on one H100 GPU.", "r²SCAN single point, with its SCF unconverged (14 atoms, 4×4×4 k-mesh, spin-polarised, light settings): 13 min on 4 vCPUs (Intel Xeon Platinum 8375C).", "r²SCAN single point with band energies (14 atoms, 8×8×8 k-mesh, bands at 47 k-points, spin-polarised): 41 s on 16 vCPUs (AMD EPYC).", "Together these used 10 vCPU-hours and 5 s of an H100."]}}